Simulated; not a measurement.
{"material": "amorphous SiO₂/largely crystalline HfO₂ with an oxide layer of 75% Cs and 25% Mg", "family": "dipole layers between amorphous silica and largely crystalline hafnia", "design": {"dopant": "Cs", "codopant": "Mg", "share": 25}, "added_cations_1e14_per_cm2": {"Cs": 5.44, "Mg": 1.81}, "method": "Learned potentials made this structure. NEP89 quenched the two films, and PET-MAD relaxed them, and then, with every mass set to 25 u, melted the middle of the stack at 5000 K, held it at 3200 K for 4.5 ps, cooled it to 1400 K in 9 ps and then to 100 K, and relaxed it. r²SCAN at 500 eV (PAW, Γ point, dipole correction) then relaxed it for up to 12 steps, towards 0.12 eV/Å. Atoms tagged 0 stayed where the potentials put them, and those tagged 2 moved as one body. The undoped stacks' and crystalline oxides' values were calculated beforehand in the DFT code, with the same PAW files. A threshold shift is the vacuum step of a blank, which is the same stack with a layer of HfO₂, less this stack's.", "check_against_measurements": "This method missed its check: for six elements, differences between mean shifts were 0.32 V off, where 0.25 was allowed and predicting no change gives 0.44. That supports a large change's direction, and not its size. The other quantities are unchecked. No measured shift was compared for Cs.", "limits": "There is no silicon channel, gate metal or fixed charge, and the layer was put at the interface by hand. The potentials have no explicit long-range electrostatics. PET-MAD's energies favour large dipoles more than r²SCAN's do, so it probably exaggerates differences between layers. The slab's free faces can set its gap. The melt's height is fixed by an assumed volume for each oxide, which the added thickness mostly repeats.", "note": "This is one small glass. Its step scatters from glass to glass by 0.6 to 1.2 V, depending on the layer, so only the mean of many is a prediction. A state's shares are as the DFT code divides it among the atoms, and another division would give other shares.", "zero_of_the_shifts": "The blank only adds HfO₂ to HfO₂, which should shift nothing, yet its vacuum step lies 0.26 ± 0.05 V from that of the stack with no layer, for an unknown cause. So the zero of these shifts is unsure by about that much, and those from the blank were mostly more negative than the measured ones.", "threshold_shift_of_all_cells_V": {"mean": -1.752, "standard_error": 0.116, "cells": 122, "mean_from_the_stack_with_no_layer": -1.481}, "r2SCAN": {"vacuum_step_hafnia_less_silica_eV": 2.363, "slab_gap_eV": 1.5, "highest_filled_state_shares": {"O": 0.9, "Si": 0.0, "Hf": 0.04, "Cs": 0.06, "Mg": 0.0}, "lowest_empty_state_shares": {"O": 0.7, "Si": 0.27, "Hf": 0.0, "Cs": 0.03, "Mg": 0.0}, "threshold_shift_V": -3.279, "largest_force_left_eV_per_angstrom": 0.111, "dopants": {"Cs": {"effective_coordination_number": 5.02, "oxygen_bond_angstrom": 2.966, "share_of_its_oxygens_on_Si": 0.42, "share_of_its_oxygens_on_Hf": 0.62}, "Mg": {"effective_coordination_number": 4.6, "oxygen_bond_angstrom": 2.067, "share_of_its_oxygens_on_Si": 0.1, "share_of_its_oxygens_on_Hf": 0.9}}, "Si_O_Si_bridges": 47, "oxygens_on_one_Si": 2, "O_O_bonds": 0}, "structure_from_the_learned_potentials": {"cell_angstrom": [10.5, 10.5, 30.0], "elements": "O O O O O O O O O O Si O O Si O Si O Si Si Si O O Si O Si Si O O O O O O O O O Si Si Si Si O O O O Si Si Si Si O O O O O O Si O Si Si Si O Si Si O O O Si O O O O O O O O O Hf O O Hf O O O O Hf Hf O Hf Hf O O O O O O O Hf Hf Hf O O O Hf O O O O Hf O O O O O Hf Hf O O O O Hf O O O Hf Hf O O Hf Hf O O O Hf O Hf O O Hf Hf O Hf O Hf O O O Cs Cs O O O Cs Cs O Mg Cs Cs O Mg", "tags": "1111110101100110011011001100011111101000000011001010110101000101010000002122121222221111211211111221122111122212122222112121221122222111112122111111111111111", "positions_angstrom": [[2.745, 5.429, 15.34], [3.991, 6.376, 13.311], [9.576, 9.988, 10.826], [1.445, 0.393, 9.834], [10.138, 4.948, 11.035], [9.136, 5.933, 13.25], [4.453, 9.65, 6.799], [9.462, 0.792, 13.055], [8.537, 1.467, 6.35], [8.509, 6.904, 10.856], [2.814, 5.296, 13.794], [7.376, 3.233, 5.037], [0.946, 4.693, 7.039], [2.936, 2.268, 13.027], [5.427, 0.33, 10.648], [6.876, 3.673, 8.961], [5.668, 2.308, 6.562], [5.951, 9.514, 11.381], [1.615, 1.959, 10.274], [7.638, 4.477, 6.078], [7.634, 4.59, 10.069], [6.967, 2.118, 9.508], [7.037, 1.801, 5.823], [3.736, 7.984, 8.858], [0.012, 2.034, 12.761], [10.464, 10.288, 9.513], [4.227, 7.091, 6.451], [0.634, 2.072, 6.631], [2.06, 8.692, 6.932], [8.945, 8.501, 12.951], [3.226, 3.87, 13.118], [4.777, 6.488, 10.899], [7.253, 10.124, 12.138], [0.26, 2.213, 11.176], [1.287, 5.536, 13.092], [10.15, 5.696, 7.063], [8.28, 7.071, 12.464], [1.544, 3.213, 7.368], [5.978, 0.838, 9.21], [6.539, 0.26, 5.446], [0.088, 8.867, 8.765], [5.784, 6.479, 8.428], [7.687, 3.846, 7.576], [4.573, 2.698, 7.688], [5.094, 7.065, 12.396], [5.081, 7.364, 9.568], [0.469, 8.68, 7.183], [9.09, 5.178, 5.938], [6.159, 8.468, 10.144], [5.279, 3.87, 8.603], [4.98, 8.714, 12.414], [10.352, 9.984, 6.407], [2.85, 2.054, 11.359], [8.859, 9.986, 12.249], [9.738, 0.863, 8.538], [10.334, 4.982, 12.658], [5.798, 6.813, 6.821], [8.98, 5.555, 10.057], [4.536, 1.378, 8.644], [9.944, 0.983, 6.937], [3.575, 8.362, 7.269], [6.689, 6.821, 12.803], [6.461, 5.6, 5.992], [1.417, 1.823, 13.531], [6.073, 9.755, 6.662], [4.014, 1.575, 13.996], [9.519, 5.755, 8.556], [6.605, 8.215, 6.51], [3.15, 3.108, 7.028], [6.627, 10.364, 8.078], [1.504, 2.949, 8.956], [10.481, 7.232, 6.666], [4.631, 1.33, 23.145], [8.284, 10.494, 19.232], [1.128, 8.051, 24.535], [1.126, 9.304, 22.952], [9.894, 0.014, 21.321], [6.377, 5.466, 23.434], [4.528, 0.235, 19.31], [1.131, 6.579, 23.147], [6.377, 4.091, 24.905], [8.125, 9.306, 22.952], [9.878, 5.468, 23.435], [4.63, 2.799, 24.536], [2.853, 8.069, 21.004], [1.11, 3.888, 20.817], [9.873, 1.324, 19.716], [9.847, 2.688, 21.189], [8.128, 6.582, 23.145], [9.67, 6.553, 17.54], [6.241, 2.723, 20.447], [1.131, 4.053, 22.955], [6.101, 1.304, 16.985], [6.39, 10.122, 21.312], [2.805, 6.568, 19.57], [1.101, 9.088, 20.774], [2.708, 1.224, 19.35], [2.88, 1.651, 24.962], [2.878, 4.092, 24.913], [4.558, 5.055, 19.186], [8.09, 3.795, 20.719], [9.873, 1.653, 24.962], [2.88, 6.903, 24.963], [6.35, 5.245, 21.287], [9.938, 3.489, 13.256], [6.334, 6.347, 19.246], [1.062, 10.481, 19.228], [6.378, 9.343, 24.91], [8.129, 1.334, 23.136], [4.628, 6.581, 23.143], [2.783, 0.074, 21.268], [9.876, 0.217, 23.435], [4.69, 3.941, 20.845], [6.377, 6.9, 24.962], [9.878, 6.902, 24.961], [4.634, 9.306, 22.95], [4.625, 4.054, 22.954], [2.878, 0.217, 23.435], [1.14, 5.243, 19.358], [3.06, 2.741, 20.625], [1.127, 1.329, 23.152], [4.514, 9.39, 20.817], [4.63, 8.05, 24.534], [9.866, 8.012, 20.993], [2.878, 9.344, 24.904], [8.128, 2.801, 24.531], [4.559, 2.041, 16.109], [8.417, 2.541, 19.05], [8.128, 4.059, 22.949], [6.383, 1.65, 24.959], [8.127, 8.051, 24.536], [9.877, 4.094, 24.906], [6.38, 0.214, 23.434], [2.875, 5.212, 21.325], [8.089, 5.176, 19.303], [9.856, 6.513, 19.455], [8.214, 9.243, 20.797], [1.102, 7.742, 19.238], [1.128, 2.802, 24.539], [4.981, 7.779, 19.737], [2.879, 5.464, 23.439], [9.873, 9.344, 24.907], [9.884, 5.186, 21.26], [3.155, 6.788, 17.681], [1.1, 7.834, 16.164], [0.919, 3.871, 16.817], [4.996, 3.868, 16.002], [7.796, 7.735, 19.565], [6.093, 6.453, 17.315], [8.086, 8.779, 16.841], [4.509, 9.047, 16.918], [3.116, 1.738, 17.399], [4.353, 5.502, 16.887], [6.394, 3.194, 12.763], [7.849, 4.248, 16.565], [0.983, 2.51, 19.242], [6.666, 1.322, 18.978]]}, "structure_after_r2SCAN": {"cell_angstrom": [10.5, 10.5, 30.0], "elements": "O O O O O O O O O O Si O O Si O Si O Si Si Si O O Si O Si Si O O O O O O O O O Si Si Si Si O O O O Si Si Si Si O O O O O O Si O Si Si Si O Si Si O O O Si O O O O O O O O O Hf O O Hf O O O O Hf Hf O Hf Hf O O O O O O O Hf Hf Hf O O O Hf O O O O Hf O O O O O Hf Hf O O O O Hf O O O Hf Hf O O Hf Hf O O O Hf O Hf O O Hf Hf O Hf O Hf O O O Cs Cs O O O Cs Cs O Mg Cs Cs O Mg", "tags": "1111110101100110011011001100011111101000000011001010110101000101010000002122121222221111211211111221122111122212122222112121221122222111112122111111111111111", "positions_angstrom": [[2.561, 5.244, 15.204], [3.962, 6.325, 13.283], [9.56, 9.97, 10.822], [1.44, 0.364, 9.771], [10.088, 4.881, 10.977], [9.112, 5.883, 13.19], [4.453, 9.65, 6.799], [9.466, 0.744, 13.061], [8.537, 1.467, 6.35], [8.499, 6.911, 10.836], [2.76, 5.21, 13.679], [7.376, 3.233, 5.037], [0.946, 4.693, 7.039], [2.934, 2.222, 12.895], [5.435, 0.316, 10.633], [6.876, 3.673, 8.961], [5.668, 2.308, 6.562], [5.932, 9.499, 11.383], [1.581, 1.925, 10.24], [7.638, 4.477, 6.078], [7.592, 4.621, 10.044], [6.976, 2.112, 9.46], [7.037, 1.801, 5.823], [3.736, 7.984, 8.858], [-0.01, 1.994, 12.726], [10.445, 10.279, 9.524], [4.227, 7.091, 6.451], [0.634, 2.072, 6.631], [2.06, 8.692, 6.932], [8.956, 8.467, 12.935], [3.243, 3.821, 12.959], [4.762, 6.479, 10.884], [7.248, 10.067, 12.125], [0.217, 2.135, 11.124], [1.278, 5.47, 12.907], [10.15, 5.696, 7.063], [8.272, 7.052, 12.452], [1.544, 3.213, 7.368], [5.978, 0.838, 9.21], [6.539, 0.26, 5.446], [0.088, 8.867, 8.765], [5.784, 6.479, 8.428], [7.687, 3.846, 7.576], [4.573, 2.698, 7.688], [5.06, 7.046, 12.395], [5.078, 7.36, 9.577], [0.469, 8.68, 7.183], [9.09, 5.178, 5.938], [6.147, 8.47, 10.124], [5.279, 3.87, 8.603], [4.938, 8.694, 12.385], [10.352, 9.984, 6.407], [2.847, 2.019, 11.24], [8.852, 9.954, 12.26], [9.738, 0.863, 8.538], [10.304, 4.926, 12.598], [5.798, 6.813, 6.821], [8.951, 5.556, 10.053], [4.536, 1.378, 8.644], [9.944, 0.983, 6.937], [3.575, 8.362, 7.269], [6.671, 6.834, 12.773], [6.461, 5.6, 5.992], [1.422, 1.804, 13.432], [6.073, 9.755, 6.662], [3.997, 1.43, 13.771], [9.519, 5.755, 8.556], [6.605, 8.215, 6.51], [3.15, 3.108, 7.028], [6.627, 10.364, 8.078], [1.504, 2.949, 8.956], [10.481, 7.232, 6.666], [4.148, 1.065, 22.826], [7.866, 10.198, 18.9], [0.646, 7.786, 24.216], [0.643, 9.04, 22.632], [9.422, -0.253, 20.995], [5.894, 5.202, 23.115], [4.02, -0.086, 18.952], [0.648, 6.315, 22.828], [5.894, 3.827, 24.586], [7.642, 9.042, 22.633], [9.395, 5.203, 23.115], [4.147, 2.535, 24.217], [2.382, 7.824, 20.723], [0.653, 3.622, 20.504], [9.416, 1.067, 19.412], [9.392, 2.421, 20.885], [7.645, 6.318, 22.825], [9.258, 6.297, 17.246], [5.77, 2.45, 20.167], [0.648, 3.789, 22.636], [5.772, 1.0, 16.771], [5.921, 9.888, 20.948], [2.36, 6.324, 19.319], [0.63, 8.841, 20.475], [2.234, 0.951, 19.041], [2.397, 1.387, 24.643], [2.395, 3.828, 24.594], [4.123, 4.764, 18.852], [7.634, 3.524, 20.443], [9.39, 1.388, 24.643], [2.397, 6.638, 24.643], [5.876, 4.983, 20.955], [9.9, 3.442, 13.196], [5.902, 6.087, 19.001], [0.589, 10.213, 18.884], [5.895, 9.078, 24.591], [7.646, 1.07, 22.817], [4.145, 6.317, 22.824], [2.295, -0.172, 20.926], [9.393, -0.048, 23.116], [4.224, 3.667, 20.543], [5.894, 6.636, 24.642], [9.395, 6.638, 24.641], [4.151, 9.041, 22.63], [4.142, 3.79, 22.634], [2.395, -0.048, 23.115], [0.692, 4.981, 19.05], [2.596, 2.482, 20.278], [0.644, 1.065, 22.832], [4.04, 9.13, 20.515], [4.147, 7.786, 24.215], [9.402, 7.749, 20.69], [2.396, 9.079, 24.584], [7.645, 2.536, 24.212], [4.266, 1.79, 15.935], [7.941, 2.268, 18.773], [7.645, 3.794, 22.63], [5.9, 1.385, 24.64], [7.644, 7.787, 24.216], [9.394, 3.83, 24.587], [5.898, -0.05, 23.115], [2.419, 4.943, 20.996], [7.65, 4.908, 19.022], [9.401, 6.257, 19.19], [7.751, 8.984, 20.496], [0.65, 7.477, 18.957], [0.645, 2.538, 24.22], [4.537, 7.488, 19.506], [2.396, 5.2, 23.12], [9.39, 9.08, 24.588], [9.419, 4.92, 20.929], [2.765, 6.59, 17.446], [0.729, 7.719, 16.087], [0.6, 3.724, 16.55], [4.718, 3.614, 15.784], [7.354, 7.474, 19.259], [5.721, 6.205, 17.057], [7.696, 8.503, 16.553], [4.181, 8.747, 16.612], [2.718, 1.526, 17.089], [4.001, 5.227, 16.761], [6.303, 3.349, 13.119], [7.561, 4.001, 16.462], [0.51, 2.252, 18.905], [6.241, 1.008, 18.778]]}, "run_times": ["melt and quench of 2 cells with the learned potential PET-MAD, 64 runs (157 atoms): 2,923 to 5,324 s each on 4 vCPUs (AMD EPYC, Intel Xeon).", "r²SCAN relaxation, 126 runs (157 atoms): 111 to 1,093 s each on 16 vCPUs (AMD EPYC, Intel Xeon).", "HSE06 single point, 4 runs (157 atoms): 379 to 848 s each on 16 vCPUs (AMD EPYC, Intel Xeon)."]}